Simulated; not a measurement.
{"formula": "Cr2Al", "space_group": "I4/mmm", "property": "surface energy and work function", "of": {"face": "(0 0 1)", "terminations": ["Cr, with Cr at 1.33 Å beneath it as cut", "Al, with Cr at 1.55 Å beneath it as cut"]}, "method": {"name": "r²SCAN on a slab", "program": "dft", "known_error": "In our r²SCAN tests on four faces of Fe and Ni, work functions were 0.25 to 1.0 eV too low, and Fe's mean surface energy matched measurement; other magnets' are untested."}, "notes": ["The slab was started in the crystal's magnetic order, and no other was tried at the face.", "The surface stress is rough: in our test on one face of a metal, it went from 0.8 to 1.9 N/m with the mesh and the thickness.", "The moments are sizes, for each element's outermost atoms, however deep those lie. Each is within a sphere whose radius is about 0.4 of its atom's shortest bond, so a change in that bond at the face changes the value by that alone.", "The cut breaks 55.2 Cr–Al (2.63 to 2.88 Å) bonds per nm², for the two new faces together.", "The slab's two sides differ, so its energy and stress are their means, and any pair of numbers is in the order of the terminations.", "The slab is bare and stoichiometric. A learned potential (PET-OMat) chose its cut and starting positions, from which r²SCAN relaxed it, with its middle held. A reconstruction may have been missed, and no other thickness was tried.", "The remaining notes are on the crystal's structure and ground state.", "r²SCAN puts the magnetic metals Cr, Fe and Co too low in energy beside many of their compounds, so one that has been made can seem unstable, most of all where that element is among its competing phases.", "r²SCAN can give a metal moments that are too large, or that the real one lacks, and can choose the wrong order."], "values": {"mean_surface_energy_J_per_m2": 1.96, "work_function_eV": [3.68, 3.06], "mean_tensile_surface_stress_averaged_over_directions_N_per_m": 0.9, "outer_atoms_move_out_from_slab_middle_A": [{"Cr": 0.1}, {"Al": -0.12}], "moment_within_spheres_of_topmost_atoms_μB": [{"Cr": 3.23}, {"Cr": 2.18}], "their_moment_within_spheres_in_the_crystal_μB": [{"Cr": 2.38}, {"Cr": 2.38}]}, "structure": {"cell": {"a": 3.01, "c": 8.852}, "sites": [["Cr", "4e", 0, 0, 0.3253], ["Al", "2a", 0, 0, 0]], "relaxed_in": "r²SCAN", "starting_structure": "a calculated one from the Materials Project", "slab": {"atoms": 12, "thickness_A": 17.7, "surface_cell": {"a": 3.01, "b": 3.01, "gamma": 90.0}}}, "ground_state": {"method": "r²SCAN", "program": "dft", "energy_above_hull_meV_per_atom": 15, "magnetic_order": "antiferromagnetic"}, "run_times": {"this_property": ["The learned potential PET-OMat, first guess at the structure, which DFT may not use (6 atoms): 10 s on 4 vCPUs (AMD EPYC).", "The learned potential PET-OMat, screening and relaxations of candidate slabs, 3 runs (at most 96 atoms): from 28 s (1 face) to 1.7 min (12 faces) on 16 vCPUs (Intel Xeon), summing to 2.7 min.", "r²SCAN relaxation in a fixed cell, 3 runs (spin-polarised, cell with vacuum): from 84 s (12 atoms, 144 k-points, 4 steps) to 5.8 min (24 atoms, 48 k-points, 4 steps) on 16 vCPUs, summing to 10 min.", "r²SCAN single point, 6 runs (spin-polarised): from 9 s (6 atoms, 2,592 k-points) to 2.9 min (30 atoms, 91 k-points, cell with vacuum) on 16 vCPUs, summing to 7.2 min.", "Together these used 5.4 vCPU-hours.", "These runs were for 3 cuts of its faces together."]}}